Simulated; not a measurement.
{"formula": "Li2Ga2GeS6", "space_group": "Fdd2", "property": "elastic stiffness", "method": {"name": "r²SCAN, from the stresses under strains of about 1% with the atoms relaxed, at 0 K", "program": "dft", "known_error": "In our tests of r²SCAN on semiconductors and insulators without moments, the bulk modulus was typically 6% from the measured one (167 crystals), and the shear modulus 4%, mostly too high (57)."}, "notes": ["The constants are the independent ones, in Voigt's notation, with x along a and y in the plane of a and b.", "The first three moduli are a polycrystal's, as Hill's means of Reuss's and Voigt's bounds, and they give the sound speeds and the Debye temperature. The hydrostatic bulk modulus is a single crystal's, in the limit of zero pressure. The minimum conductivity is Cahill's estimate of what vibrations alone would carry in the same solid fully disordered, at high temperature, and isn't the crystal's.", "An elastically stable crystal can still have unstable vibrations.", "The remaining notes are on the crystal's structure and ground state.", "The gap in r²SCAN is typically 20 to 30% too narrow, by our tests."], "values": {"bulk_modulus_GPa": 33.5, "shear_modulus_GPa": 18.5, "young_modulus_GPa": 46.9, "poisson_ratio": 0.27, "elastically_stable": true, "elastic_constants_GPa": {"C11": 74.3, "C12": 20.0, "C13": 23.9, "C22": 63.4, "C23": 17.0, "C33": 48.2, "C44": 12.3, "C55": 22.0, "C66": 19.4}, "density_g_per_cm3": 2.89, "hydrostatic_bulk_modulus_GPa": 32.9, "bulk_modulus_bounds_GPa": [32.9, 34.2], "shear_modulus_bounds_GPa": [17.9, 19.1], "universal_anisotropy_index": 0.36, "bulk_over_shear_modulus": 1.81, "young_moduli_along_x_y_z_GPa": [60.1, 55.3, 38.6], "linear_compressibilities_along_x_y_z_per_TPa": [6.22, 10.0, 14.1], "longitudinal_sound_speed_km_per_s": 4.49, "transverse_sound_speed_km_per_s": 2.53, "mean_sound_speed_km_per_s": 2.81, "debye_temperature_K": 300, "minimum_lattice_thermal_conductivity_W_per_m_K": 0.68}, "structure": {"cell": {"a": 12.245, "b": 22.861, "c": 6.861}, "sites": [["Li", "16b", 0.0824, 0.2035, 0], ["Ga", "16b", 0.1108, 0.1161, 0.5563], ["Ge", "8a", 0, 0, 0.2645], ["S", "16b", 0.0574, 0.427, 0.5796], ["S", "16b", 0.067, 0.3685, 0.1062], ["S", "16b", 0.1022, 0.2735, 0.692]], "relaxed_in": "r²SCAN", "starting_structure": "a calculated one from the Materials Project"}, "ground_state": {"method": "r²SCAN", "program": "dft", "energy_above_hull_meV_per_atom": 33, "magnetic_order": "none"}, "run_times": {"this_property": ["r²SCAN relaxation in a fixed cell for the elastic constants, 7 runs (22 atoms, 48 k-points): from 22 s (5 steps) to 36 s (6 steps) on 16 vCPUs (AMD EPYC), summing to 3.6 min."]}}